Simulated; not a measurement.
{"formula": "BaSr3O4", "space_group": "Cmmm", "property": "point defect", "of": {"defect": "F on O's site", "site": ["O", "4h", 0.261, 0, 0.5]}, "method": {"name": "r²SCAN supercell at one k-point, searched from several starting structures in PBEsol, corrected for its size, and set against HSE06's band edges", "program": "VASP 6.6.1, with our DFT code for the band edges and the permittivity, and pydefect 0.10.1 for the correction"}, "notes": ["Charges from +1 to −1 were calculated, in a supercell of 48 atoms whose images lie 9.8 Å apart. There, at one mean-value k-point, away from Γ, VASP relaxed eleven defect structures with PBEsol, and then, with r²SCAN, the best at each charge that the defect held. A relaxation stops, often at its first step in the second functional, once it is predicted to gain under 4 meV more in the first or 8 meV in the second, and that gain is counted. One that runs out of steps may have up to 50 meV left. The size correction (after Kumagai and Oba) uses a static permittivity of 23 to 25 by axis. Of two sites it is on the one that is lowest at a charge of +1, by 0.14 eV in PBEsol. Its other charges were started only there, and on another site its levels may differ.", "The remaining notes are on the crystal's structure and ground state.", "The gap in r²SCAN is typically 20 to 30% too narrow, by our tests."], "caution": "Some of these results are doubtful; see the notes after them.", "structure": {"cell": {"a": 7.45, "b": 10.521, "c": 3.715}, "sites": [["Ba", "2a", 0, 0, 0], ["Sr", "2b", 0.5, 0, 0], ["Sr", "4f", 0.25, 0.25, 0.5], ["O", "4h", 0.261, 0, 0.5], ["O", "4i", 0, 0.255, 0]], "relaxed_in": "r²SCAN", "starting_structure": "a calculated one from the Alexandria database"}, "values": {"host_band_gap_eV": 4.17, "stable_charges": [1, 0], "transition_levels": [{"charges": "+1/0", "above_valence_band_eV": 4.16, "below_conduction_band_eV": 0.01, "kind": "shallow donor"}], "formation_energy_with_fermi_level_at_valence_band_top_eV": {"+1": -3.18, "0": 0.98}, "formation_energy_with_fermi_level_in_mid_gap_eV": -1.09, "growth_for_these_energies": {"favours_the_defect": "most", "chemical_potentials_from_elements_at_0_K_eV": {"F": -6.25, "O": -5.46}, "in_equilibrium_with": ["the phases into which the crystal would decompose, in its place", "solid BaO from the Materials Project", "solid BaF₂ from the Materials Project", "solid Ba₂O from our own calculations"]}}, "ground_state": {"method": "r²SCAN", "program": "our DFT code", "energy_above_hull_meV_per_atom": 26, "magnetic_order": "none"}, "notes_on_the_results": {"notes": ["Aligned by the mean electrostatic potential, HSE06's valence-band top lies 0.75 eV below r²SCAN's, and its conduction-band bottom 0.30 eV above r²SCAN's, whose gap is 3.12 eV with the supercell's settings. Unless it is said below, a deep level stays put while those edges move, so its depth changes by that edge's shift.", "The level (+1/0) is shallow: no deeper state of its electron was found by a search that began in PBEsol, and a hydrogen-like model with a calculated band mass of 0.52 free-electron masses binds it by roughly 0.012 eV.", "At a charge of +1, it has 4 Sr at 2.62 to 2.75 Å and 2 Ba at 2.80 Å, where O had 4 Sr at 2.57 to 2.63 Å and 2 Ba at 2.69 Å.", "These energies put the crystal 26 meV per atom above its competing phases of other formulas, which is within the functional's error, so it is taken as level with them, which narrows the chemical potentials' range or fixes them.", "At a charge of −1 the extra electrons spread widely from each of the search's usual starting structures that settled in PBEsol, whose conduction band lies too low. So four distorted starting structures were relaxed again at a k-point where that band lies 0.64 eV higher. None gave a settled structure with those electrons localised in the gap. A DX centre isn't ruled out.", "F₂ and O₂ are taken as no richer than at 1000 K and 1 bar, and all else is at 0 K. With the Fermi level less than 3.18 eV above the valence-band top its energy is below zero, so it would form until it had pushed the Fermi level back.", "Only the nearest neighbours are listed, so longer bonds may be left out. HSE06 often makes so wide a gap too narrow, by a few tenths of an eV or, in the widest, by over 2 eV, so levels may lie further from one edge or both than is given, and one just inside the true gap may be missed. The edges' error also passes into the formation energies of charged states, and of those with a shallow or localised carrier.", "The remaining notes are on the crystal's structure and ground state.", "Learned potentials relaxed some other structures of this formula and put them higher, and DFT didn't calculate them, so one may still be lower."], "on_the_method": {"known_error": "Twenty donors' levels were 0.15 eV from measured ones on average, but the seven deeper than 0.1 eV were 0.4 off and the worst 1.4; formation energies were 0.5 eV off for Schottky and Frenkel pairs, nearly all in halides, and a like calculation of neutral oxygen vacancies was 0.8 eV off."}}, "run_times": {"this_property": ["Our DFT code, r²SCAN single point (8 atoms, 54 k-points): 6 s on 4 vCPUs (AMD EPYC).", "Our DFT code, HSE06 single point with band energies (8 atoms, 45 k-points, bands at 3 k-points): 23 s on 16 vCPUs (AMD EPYC).", "Our DFT code, r²SCAN single point with band energies (8 atoms, 128 k-points, bands at 4 k-points): 5 s on 4 vCPUs (AMD EPYC).", "Our DFT code, r²SCAN DFPT Γ-point phonons, permittivity and Born charges with their ground state (8 atoms, 54 k-points, further k-points of its own for the field's response): 15 s on 16 vCPUs (AMD EPYC).", "pydefect, finite-size charge corrections, 10 runs: 2 to 3 s each on 4 vCPUs (AMD EPYC), summing to 21 s.", "Its runs, timed or not, include those on the perfect crystal, and any on an element, but not those behind its hull of competing phases."]}}